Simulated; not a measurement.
{"formula": "AuGeAs", "space_group": "C2", "property": "point defect", "of": {"defect": "Se on As's site"}, "method": {"name": "HSE06 supercell at one k-point, with the atoms held where r²SCAN left them after a search in PBEsol, and corrected for its size", "program": "VASP 6.6.1, with our DFT code for the band gap and the permittivities, and pydefect 0.10.1 for the correction"}, "notes": ["Charges from +3 to −1 were calculated, in a supercell of 48 atoms whose images lie 9.8 Å apart. There, at one mean-value k-point, away from Γ, VASP relaxed 17 defect structures with PBEsol, and then, with r²SCAN, the best at each charge that the defect held. A relaxation stops, often at its first step in the second functional, once it is predicted to gain under 4 meV more in the first or 8 meV in the second, and that gain is counted. One that runs out of steps may have up to 50 meV left. The size correction (after Kumagai and Oba) uses a static permittivity of 16 to 35 by axis.", "VASP then ran HSE06 on three of the defect's structures and on the perfect cell, with the atoms held. Those are the states that were stable in r²SCAN or might become so, and the hybrid hasn't tested any other charge. The valence-band top is the perfect cell's highest level, moved by r²SCAN's step from its k-point to the true top, and the gap of 0.5 eV is HSE06's by our DFT code. These values leave out spin–orbit coupling, which hardly changes the ground state's gap.", "Only the nearest neighbours are listed, so longer bonds may be left out.", "A shallow level's depth isn't the hybrid's own, since the model takes its mass and permittivity from the study in r²SCAN."], "caution": "Some of these results are doubtful; see the notes after them.", "structure": {"cell": {"a": 7.51, "b": 6.267, "c": 6.338, "beta": 118.85}, "sites": [["Au", "4c", 0.2486, 0, 0.2468], ["Ge", "4c", 0.1858, 0.3693, 0.0791], ["As", "4c", 0.1853, 0.1255, 0.5851]], "relaxed_in": "r²SCAN", "starting_structure": "a calculated one from the Materials Project"}, "values": {"host_band_gap_eV": 0.45, "stable_charges": [1, 0], "transition_levels": [{"charges": "+1/0", "above_valence_band_eV": 0.45, "below_conduction_band_eV": 0.0, "kind": "shallow donor"}]}, "ground_state": {"method": "r²SCAN", "program": "our DFT code", "energy_above_hull_meV_per_atom": 36, "magnetic_order": "none"}, "notes_on_the_results": {"notes": ["As the Fermi level rises through the gap, the defect's charge goes from +1 to 0. (+1/0) is shallow: no deeper state of its electron was found, and a hydrogen-like model with a calculated band mass of 0.16 free-electron masses binds it by under 0.01 eV. No negative state was found to be stable in the gap (though the crossing (+1/−1) lies only 0.33 eV inside the conduction band).", "Counting from the valence-band top, the study from r²SCAN's energies, in the same gap, has (+1/0) shallow, under 0.01 eV from the conduction-band bottom by a hydrogen-like model.", "At a charge of +1, it has 1 As at 2.49 Å, 1 Ge at 2.52 Å and 2 Au at 2.60 Å, where As had 1 As at 2.45 Å, 1 Ge at 2.46 Å and 2 Au at 2.53 Å.", "In HSE06 some of the charge is in a band at a charge of 0, so that state is left out.", "These further numbers aren't settled. A state at a charge of 0 isn't counted, since some of the charge is in a band. If it is counted, then by HSE06's own states, at +1, 0 and −1, (+1/0) lies 0.22 eV inside the conduction band. The energy of so spread an electron depends on the cell. At its one k-point, the perfect crystal's lowest empty level lies 0.46 eV above the conduction-band bottom, and the electron gains up to 0.13 eV by exchange with itself.", "The remaining notes are on the crystal's structure and ground state.", "The crystal lies 36 meV per atom above another structure of this formula, one from our own calculations in space group Cc.", "In r²SCAN, a gap as narrow as this crystal's is often half the real one, or less."], "on_the_method": {"known_error": "Twenty donors' levels were 0.13 eV from measured ones on average, but the eight deeper than 0.1 eV were 0.3 off and the worst 1.2."}}, "run_times": {"this_property": ["Our DFT code, r²SCAN single point (6 atoms, 75 k-points): 8 s on 4 vCPUs (AMD EPYC).", "Our DFT code, HSE06 single point with band energies, 4 runs (6 atoms, 147 k-points): from 3.0 min (bands at 9 k-points) to 5.5 min (bands at 17 k-points) on 16 vCPUs (AMD EPYC), summing to 18 min.", "Our DFT code, r²SCAN single point with band energies (6 atoms, 144 k-points, bands at 4 k-points): 12 s on 4 vCPUs (AMD EPYC).", "Our DFT code, r²SCAN DFPT Γ-point phonons, permittivity and Born charges with their ground state (6 atoms, 300 k-points, 1,690-point k-mesh for the density and further k-points of its own for the field's response): 3.8 min on 16 vCPUs (AMD EPYC).", "pydefect, finite-size charge corrections, 18 runs: 2 to 3 s each on 4 vCPUs, summing to 41 s.", "Its runs, timed or not, include those on the perfect crystal, and the semilocal search for the defect's structures."]}}